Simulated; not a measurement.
{"formula": "Sr2Pd5Cu5", "space_group": "Pmmm", "property": "orbital make-up of the electronic states", "method": {"name": "r²SCAN, with Löwdin's projections of the states", "program": "our DFT code", "known_error": "In our tests on 61 crystals, our DFT code and VASP agreed within 0.05 eV on a centre and 1 point on a share nine times in ten, but another choice of orbitals often changes a share by 10 to 60% of itself, and typically moves a centre by 0.1 eV, or by 0.3 for an early metal's d and 0.7 for a metal's p."}, "notes": ["Our DFT code projects the states on free atoms' orbitals, made orthogonal by Löwdin's method, and our own script averages over energy, so counts and shares are approximate.", "A shell's centre is the mean energy of the middle 80% of its filled states, over all its element's atoms, and its marks are the means around their 10% and 90% points. Its count includes its share of the bonds, so a formally empty shell has one too.", "Energies are from the Fermi level, and states are counted down to −12 eV. A shell may have gaps between its marks, so its centre is a mean and needn't be a level. Weight in a distant band can pull a mark far out, and the centre too.", "Densities of states are of both spins, and are converged to about 5%, except beside narrow peaks and in dips. Those at the Fermi level are averaged over about 0.1 eV, so beside a steep edge they take in its tail.", "The empty d shell of Sr is projected on for the shares, and not for the counts.", "The d shell of Sr is wide enough to take in part of the neighbours' states, so its weight at the Fermi level can be too high."], "caution": "Some of these results are doubtful; see the notes after them.", "structure": {"cell": {"a": 4.268, "b": 5.177, "c": 9.243}, "sites": [["Sr", "1a", 0, 0, 0], ["Sr", "1g", 0, 0.5, 0.5], ["Pd", "1d", 0.5, 0, 0.5], ["Pd", "2q", 0, 0, 0.3188], ["Pd", "2r", 0, 0.5, 0.1649], ["Cu", "1f", 0.5, 0.5, 0], ["Cu", "4v", 0.5, 0.2515, 0.2452]], "relaxed_in": "r²SCAN", "starting_structure": "a calculated one from the Alexandria database"}, "values": {"filled_shells": {"Pd 4d": {"electrons_per_atom": 9.6, "centre_eV": -2.57, "lower_mark_eV": -4.2, "upper_mark_eV": -1.0}, "Cu 3d": {"electrons_per_atom": 9.8, "centre_eV": -2.48, "lower_mark_eV": -3.7, "upper_mark_eV": -1.3}}, "states_at_the_fermi_level_per_eV_per_atom": 0.3, "mean_states_per_eV_per_atom_in_ranges_from_the_fermi_level": {"−1.5 to 0 eV": 1.17, "−0.3 to 0 eV": 0.35, "0 to 0.3 eV": 0.3, "0 to 1.5 eV": 0.29}, "shares_at_the_fermi_level_percent": {"Pd 4d": 28, "Sr 4d": 12, "Cu 3d": 12, "the rest": 47}, "states_at_the_fermi_level_per_eV_per_atom_of_its_element": {"Sr 4d": 0.22, "Pd 4d": 0.2, "Cu 3d": 0.083}}, "ground_state": {"method": "r²SCAN", "program": "our DFT code", "energy_above_hull_meV_per_atom": 33, "magnetic_order": "none"}, "notes_on_the_results": {"notes": ["Within 1.5 eV of the Fermi level the density of states, per eV and atom and averaged over about 0.1 eV, is highest (2.82) at the lower end of that range. Within 1.5 eV of the Fermi level it is lowest (0.23) at +0.70 eV.", "The rest of the states lies in shells that aren't named, such as most elements' outer s, or in no orbital, as between the atoms. At the Fermi level it is so large that the named shells are a poor description. Most metals' empty p shells aren't projected on, so their neighbours' counts and shares take in part of that weight.", "The remaining notes are on the crystal's structure and ground state.", "The crystal lies 33 meV per atom above another structure of this formula, one built by analogy with a form of Eu₂Ni₅Cu₅, in space group Pmmm too but with its atoms arranged differently."]}, "run_times": {"this_property": ["Our DFT code, r²SCAN single point with density of states, 2 runs (12 atoms, 224 k-points, 1,365-point k-mesh for the density of states): 29 to 75 s each on 16 vCPUs.", "Of these, the runs added for the analysis of the shells (methods run: r²SCAN) used 20 vCPU-minutes.", "Of these, the runs added for the analysis of the Fermi level (methods run: r²SCAN) used 7.7 vCPU-minutes.", "A calculation may also rest on runs that weren't added for it."]}}